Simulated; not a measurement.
{"material": "amorphous SiO₂/largely crystalline HfO₂ with an oxide layer of 75% Lu and 25% Zr", "family": "dipole layers between amorphous silica and largely crystalline hafnia", "design": {"dopant": "Lu", "codopant": "Zr", "share": 25}, "added_cations_1e14_per_cm2": {"Lu": 5.44, "Zr": 1.81}, "method": "Learned potentials made this structure. NEP89 quenched the two films, and PET-MAD relaxed them, and then, with every mass set to 25 u, melted the middle of the stack at 5000 K, held it at 3200 K for 4.5 ps, cooled it to 1400 K in 9 ps and then to 100 K, and relaxed it. r²SCAN at 500 eV (PAW, Γ point, dipole correction) then relaxed it for up to 12 steps, towards 0.12 eV/Å. Atoms tagged 0 stayed where the potentials put them, and those tagged 2 moved as one body. The undoped stacks' and crystalline oxides' values were calculated beforehand in the DFT code, with the same PAW files. A threshold shift is the vacuum step of a blank, which is the same stack with a layer of HfO₂, less this stack's.", "check_against_measurements": "This method missed its check: for six elements, differences between mean shifts were 0.32 V off, where 0.25 was allowed and predicting no change gives 0.44. That supports a large change's direction, and not its size. The other quantities are unchecked. No measured shift was compared for Lu. No measured shift was compared for Zr.", "limits": "There is no silicon channel, gate metal or fixed charge, and the layer was put at the interface by hand. The potentials have no explicit long-range electrostatics. PET-MAD's energies favour large dipoles more than r²SCAN's do, so it probably exaggerates differences between layers. The slab's free faces can set its gap. The melt's height is fixed by an assumed volume for each oxide, which the added thickness mostly repeats.", "note": "This is one small glass. Its step scatters from glass to glass by 0.6 to 1.2 V, depending on the layer, so only the mean of many is a prediction. A state's shares are as the DFT code divides it among the atoms, and another division would give other shares.", "zero_of_the_shifts": "The blank only adds HfO₂ to HfO₂, which should shift nothing, yet its vacuum step lies 0.26 ± 0.05 V from that of the stack with no layer, for an unknown cause. So the zero of these shifts is unsure by about that much, and those from the blank were mostly more negative than the measured ones. This layer's mean shift is negative from the blank and positive from the stack with no layer, so the calculation doesn't show which way it moves a threshold.", "threshold_shift_of_all_cells_V": {"mean": -0.255, "standard_error": 0.071, "cells": 127, "mean_from_the_stack_with_no_layer": 0.009}, "r2SCAN": {"vacuum_step_hafnia_less_silica_eV": -2.014, "slab_gap_eV": 3.186, "highest_filled_state_shares": {"O": 0.88, "Si": 0.01, "Hf": 0.01, "Lu": 0.1, "Zr": 0.0}, "lowest_empty_state_shares": {"O": 0.39, "Si": 0.01, "Hf": 0.47, "Lu": 0.0, "Zr": 0.13}, "threshold_shift_V": 1.007, "largest_force_left_eV_per_angstrom": 0.09, "dopants": {"Lu": {"effective_coordination_number": 5.17, "oxygen_bond_angstrom": 2.202, "share_of_its_oxygens_on_Si": 0.4, "share_of_its_oxygens_on_Hf": 0.5}, "Zr": {"effective_coordination_number": 5.4, "oxygen_bond_angstrom": 2.064, "share_of_its_oxygens_on_Si": 0.25, "share_of_its_oxygens_on_Hf": 0.75}}, "Si_O_Si_bridges": 41, "oxygens_on_one_Si": 15, "O_O_bonds": 0}, "structure_from_the_learned_potentials": {"cell_angstrom": [10.5, 10.5, 29.0], "elements": "O Si O Si O O O O O O Si O Si O O O O Si O Si O O O Si O O Si O O O O Si Si Si O O Si O Si O O O O O O O Si Si Si O Si O Si Si O Si O O O O Si O Si Si O O O O O O Si O O Hf O O Hf Hf Hf Hf O Hf O O Hf O Hf Hf Hf Hf O Hf O O O Hf O O Hf Hf O O O O O O O O O O O Hf Hf O O O O O Hf O Hf Hf O Hf Hf O O O Hf O O O O O O O Hf O O O O O O O Lu O Zr O O O Lu O O O Lu O O O Lu O Lu Lu Zr O O", "tags": "011100111010010010100100011001100000111000110001110100000111101111111011211212222112122221111221122112222122121211212221211211122221121111121211111111111111111111111", "positions_angstrom": [[3.092, 1.121, 7.515], [0.094, 9.623, 10.419], [5.328, 6.22, 9.664], [5.353, 9.429, 12.482], [2.183, 6.984, 5.724], [3.866, 6.94, 7.765], [1.923, 2.197, 9.553], [9.96, 8.405, 9.508], [5.632, 6.865, 19.136], [9.058, 6.115, 8.433], [2.834, 5.615, 13.598], [5.565, 9.463, 7.357], [1.804, 0.98, 8.481], [9.931, 5.669, 15.919], [3.583, 2.873, 5.701], [0.832, 9.074, 6.363], [7.446, 1.681, 10.095], [8.568, 6.41, 6.923], [1.34, 10.263, 9.547], [7.041, 9.083, 7.919], [3.903, 4.361, 7.998], [2.328, 3.372, 18.4], [1.005, 6.893, 8.036], [4.42, 4.039, 6.484], [9.868, 6.897, 6.034], [5.415, 8.035, 11.603], [5.65, 4.716, 13.787], [9.535, 0.22, 5.355], [8.294, 2.97, 7.984], [0.739, 1.499, 12.02], [5.906, 3.272, 14.539], [8.001, 0.454, 5.887], [0.483, 0.132, 6.089], [3.167, 1.306, 5.91], [6.786, 10.088, 5.149], [8.024, 4.979, 6.3], [1.599, 5.393, 10.956], [0.007, 3.339, 18.334], [7.896, 5.276, 11.651], [7.524, 7.674, 7.165], [7.779, 2.079, 5.709], [0.487, 0.898, 7.536], [6.789, 8.639, 9.446], [7.615, 6.765, 11.001], [7.997, 10.326, 7.416], [5.934, 3.531, 6.691], [3.774, 6.914, 6.12], [8.408, 2.901, 9.608], [0.844, 2.475, 10.751], [0.65, 9.02, 11.818], [7.532, 3.424, 6.632], [2.041, 6.151, 12.277], [3.947, 5.738, 8.871], [5.308, 9.598, 5.76], [4.627, 8.132, 5.409], [0.841, 7.464, 6.512], [4.285, 0.281, 5.342], [9.949, 2.587, 9.953], [6.563, 4.838, 12.445], [9.175, 10.367, 10.821], [7.864, 0.739, 11.363], [4.343, 5.45, 5.656], [10.301, 6.891, 9.113], [6.237, 7.396, 10.38], [0.267, 6.086, 10.401], [6.596, 10.35, 11.879], [1.261, 3.896, 11.42], [2.769, 5.547, 9.899], [9.482, 2.457, 14.949], [1.712, 0.873, 5.278], [1.112, 4.524, 19.033], [8.046, 4.257, 10.4], [3.802, 3.084, 21.844], [9.705, 6.731, 19.763], [2.472, 4.894, 20.171], [9.003, 8.331, 23.798], [1.274, 9.809, 16.464], [10.3, 3.08, 23.427], [2.388, 8.332, 22.326], [5.052, 3.08, 23.428], [6.523, 10.08, 22.036], [6.76, 1.047, 18.325], [0.236, 8.292, 16.886], [9.052, 6.579, 21.841], [9.444, 10.057, 19.704], [9.002, 1.333, 23.798], [10.299, 6.579, 23.426], [10.301, 10.079, 23.427], [7.636, 1.33, 22.323], [7.47, 3.029, 15.675], [3.292, 7.042, 14.168], [3.804, 3.096, 19.783], [1.055, 0.132, 14.65], [9.052, 10.079, 21.841], [3.754, 8.333, 23.802], [6.698, 5.071, 18.652], [2.606, 1.348, 20.227], [3.753, 4.837, 23.803], [2.387, 4.833, 22.327], [6.919, 8.278, 18.525], [1.028, 6.007, 18.375], [0.944, 4.83, 23.849], [3.753, 1.333, 23.801], [9.003, 4.832, 23.799], [1.274, 6.582, 22.038], [10.408, 4.776, 20.199], [9.053, 3.08, 21.84], [6.196, 8.329, 23.847], [7.85, 1.246, 20.14], [6.525, 3.08, 22.038], [5.505, 9.73, 18.732], [5.051, 10.079, 23.428], [10.033, 1.054, 13.587], [3.056, 8.334, 19.95], [6.195, 1.33, 23.849], [0.105, 8.453, 19.831], [1.274, 3.08, 22.039], [1.274, 10.082, 22.038], [7.638, 4.83, 22.323], [6.688, 8.022, 16.559], [2.386, 1.332, 22.327], [3.594, 6.518, 19.198], [4.982, 1.643, 19.157], [7.636, 8.331, 22.323], [3.745, 10.173, 19.566], [4.831, 4.588, 19.103], [8.061, 9.958, 18.201], [3.802, 10.082, 21.843], [5.05, 6.58, 23.427], [6.523, 6.58, 22.036], [3.803, 6.583, 21.843], [8.072, 8.311, 20.213], [6.944, 1.061, 16.301], [0.945, 8.331, 23.851], [6.829, 4.707, 16.764], [7.614, 2.934, 18.236], [9.058, 3.037, 19.767], [3.482, 6.721, 17.293], [7.832, 4.69, 20.228], [0.945, 1.33, 23.851], [2.578, 0.128, 17.987], [6.195, 4.829, 23.849], [8.139, 7.62, 14.43], [10.393, 1.384, 20.148], [2.2, 8.992, 13.475], [8.099, 4.6, 14.621], [1.19, 1.59, 18.643], [10.449, 0.344, 17.802], [8.248, 6.547, 18.26], [5.709, 9.138, 14.083], [7.458, 9.562, 15.111], [8.388, 1.694, 12.547], [0.649, 7.615, 14.21], [5.814, 6.007, 14.771], [4.67, 7.668, 15.588], [4.094, 4.674, 13.256], [9.252, 5.549, 12.527], [3.839, 9.901, 12.465], [10.167, 4.468, 14.203], [9.038, 9.88, 13.785], [9.611, 7.833, 12.934], [1.338, 6.691, 16.093], [7.984, 6.245, 15.785], [2.862, 8.928, 15.709], [1.772, 4.928, 14.614]]}, "structure_after_r2SCAN": {"cell_angstrom": [10.5, 10.5, 29.0], "elements": "O Si O Si O O O O O O Si O Si O O O O Si O Si O O O Si O O Si O O O O Si Si Si O O Si O Si O O O O O O O Si Si Si O Si O Si Si O Si O O O O Si O Si Si O O O O O O Si O O Hf O O Hf Hf Hf Hf O Hf O O Hf O Hf Hf Hf Hf O Hf O O O Hf O O Hf Hf O O O O O O O O O O O Hf Hf O O O O O Hf O Hf Hf O Hf Hf O O O Hf O O O O O O O Hf O O O O O O O Lu O Zr O O O Lu O O O Lu O O O Lu O Lu Lu Zr O O", "tags": "011100111010010010100100011001100000111000110001110100000111101111111011211212222112122221111221122112222122121211212221211211122221121111121211111111111111111111111", "positions_angstrom": [[3.092, 1.121, 7.515], [0.127, 9.613, 10.402], [5.31, 6.204, 9.689], [5.423, 9.364, 12.531], [2.183, 6.984, 5.724], [3.866, 6.94, 7.765], [1.923, 2.218, 9.533], [9.944, 8.452, 9.454], [6.042, 6.748, 19.214], [9.058, 6.115, 8.433], [2.95, 5.426, 13.58], [5.565, 9.463, 7.357], [1.804, 0.98, 8.481], [10.063, 5.546, 15.814], [3.583, 2.873, 5.701], [0.832, 9.074, 6.363], [7.463, 1.619, 10.119], [8.568, 6.41, 6.923], [1.369, 10.266, 9.546], [7.041, 9.083, 7.919], [3.903, 4.361, 7.998], [2.666, 3.267, 18.392], [1.005, 6.893, 8.036], [4.42, 4.039, 6.484], [9.868, 6.897, 6.034], [5.472, 7.99, 11.633], [5.765, 4.554, 13.794], [9.535, 0.22, 5.355], [8.294, 2.97, 7.984], [0.815, 1.549, 12.017], [6.036, 3.111, 14.537], [8.001, 0.454, 5.887], [0.483, 0.132, 6.089], [3.167, 1.306, 5.91], [6.786, 10.088, 5.149], [8.024, 4.979, 6.3], [1.603, 5.44, 10.94], [0.342, 3.197, 18.317], [7.92, 5.203, 11.608], [7.524, 7.674, 7.165], [7.779, 2.079, 5.709], [0.487, 0.898, 7.536], [6.797, 8.612, 9.446], [7.628, 6.701, 10.984], [7.997, 10.326, 7.416], [5.934, 3.531, 6.691], [3.774, 6.914, 6.12], [8.407, 2.837, 9.593], [0.843, 2.496, 10.722], [0.722, 8.993, 11.778], [7.532, 3.424, 6.632], [2.257, 6.066, 12.244], [3.947, 5.738, 8.871], [5.308, 9.598, 5.76], [4.627, 8.132, 5.409], [0.841, 7.464, 6.512], [4.285, 0.281, 5.342], [9.944, 2.506, 9.935], [6.63, 4.721, 12.432], [9.233, 10.356, 10.872], [7.901, 0.707, 11.403], [4.343, 5.45, 5.656], [10.294, 6.925, 9.104], [6.257, 7.366, 10.379], [0.3, 6.268, 10.48], [6.645, 10.309, 11.935], [1.157, 3.958, 11.36], [2.697, 5.547, 9.808], [9.646, 2.323, 14.896], [1.712, 0.873, 5.278], [1.438, 4.416, 18.99], [8.053, 4.21, 10.347], [4.206, 2.961, 21.83], [10.046, 6.577, 19.687], [2.813, 4.829, 20.127], [9.407, 8.208, 23.785], [1.444, 9.703, 16.434], [10.704, 2.956, 23.413], [2.792, 8.209, 22.312], [5.456, 2.957, 23.415], [6.927, 9.957, 22.023], [7.091, 0.929, 18.33], [0.368, 8.199, 16.783], [9.456, 6.456, 21.827], [9.791, 9.922, 19.68], [9.406, 1.21, 23.785], [10.703, 6.456, 23.413], [10.705, 9.956, 23.414], [8.04, 1.207, 22.309], [7.644, 2.892, 15.606], [3.356, 6.808, 14.296], [4.148, 2.98, 19.754], [1.148, -0.049, 14.6], [9.456, 9.956, 21.828], [4.158, 8.21, 23.788], [7.076, 4.931, 18.651], [2.966, 1.227, 20.216], [4.157, 4.714, 23.789], [2.791, 4.71, 22.313], [7.259, 8.157, 18.496], [1.172, 5.85, 18.274], [1.348, 4.707, 23.835], [4.157, 1.21, 23.788], [9.407, 4.709, 23.786], [1.678, 6.459, 22.024], [10.791, 4.628, 20.211], [9.457, 2.957, 21.827], [6.6, 8.206, 23.833], [8.219, 1.111, 20.142], [6.929, 2.956, 22.024], [5.838, 9.606, 18.737], [5.455, 9.956, 23.414], [10.142, 0.925, 13.53], [3.413, 8.225, 20.018], [6.599, 1.207, 23.836], [0.445, 8.305, 19.782], [1.678, 2.957, 22.026], [1.678, 9.959, 22.025], [8.042, 4.707, 22.31], [6.88, 7.876, 16.554], [2.79, 1.208, 22.313], [4.048, 6.414, 19.302], [5.3, 1.526, 19.118], [8.04, 8.208, 22.31], [4.071, 10.048, 19.532], [5.242, 4.481, 19.253], [8.384, 9.841, 18.183], [4.206, 9.958, 21.829], [5.454, 6.456, 23.413], [6.927, 6.457, 22.022], [4.207, 6.46, 21.829], [8.432, 8.186, 20.193], [7.182, 0.933, 16.315], [1.349, 8.207, 23.837], [7.047, 4.528, 16.765], [7.956, 2.815, 18.269], [9.424, 2.901, 19.757], [3.827, 6.616, 17.421], [8.242, 4.591, 20.218], [1.349, 1.206, 23.837], [2.858, -0.045, 17.984], [6.599, 4.706, 23.835], [8.261, 7.492, 14.38], [10.767, 1.253, 20.163], [2.275, 8.83, 13.446], [8.22, 4.458, 14.552], [1.534, 1.463, 18.645], [10.741, 0.234, 17.844], [8.546, 6.418, 18.201], [5.803, 9.018, 14.114], [7.594, 9.438, 15.082], [8.452, 1.652, 12.586], [0.725, 7.409, 14.07], [5.946, 5.843, 14.783], [4.821, 7.509, 15.613], [4.213, 4.495, 13.268], [9.285, 5.45, 12.457], [3.909, 9.833, 12.542], [10.275, 4.333, 14.07], [9.115, 9.766, 13.711], [9.668, 7.717, 12.823], [1.452, 6.574, 15.982], [8.125, 6.107, 15.721], [2.968, 8.737, 15.695], [1.86, 4.717, 14.536]]}, "run_times": ["melt and quench of 2 cells with the learned potential PET-MAD, 64 runs (165 atoms): 2,137 to 4,841 s each on 4 vCPUs (AMD EPYC, Intel Xeon).", "r²SCAN relaxation, 127 runs (165 atoms): 140 to 736 s each on 16 vCPUs (AMD EPYC, Intel Xeon).", "HSE06 single point, 4 runs (165 atoms): 404 to 910 s each on 16 vCPUs (AMD EPYC, Intel Xeon)."]}